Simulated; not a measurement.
{"formula": "NbV4W", "space_group": "F-43m", "property": "orbital make-up of the electronic states", "method": {"name": "r²SCAN, with Löwdin's projections of the states", "program": "our DFT code", "known_error": "In our tests on 61 crystals, our DFT code and VASP agreed within 0.05 eV on a centre and 1 point on a share nine times in ten, but another choice of orbitals often changes a share by 10 to 60% of itself, and typically moves a centre by 0.1 eV, or by 0.3 for an early metal's d and 0.7 for a metal's p."}, "notes": ["Our DFT code projects the states on free atoms' orbitals, made orthogonal by Löwdin's method, and our own script averages over energy, so counts and shares are approximate.", "A shell's centre is the mean energy of the middle 80% of its filled states, over all its element's atoms, and its marks are the means around their 10% and 90% points. Its count includes its share of the bonds, so a formally empty shell has one too.", "Energies are from the Fermi level, and states are counted down to −17 eV. A shell may have gaps between its marks, so its centre is a mean and needn't be a level. Weight in a distant band can pull a mark far out, and the centre too.", "Densities of states are of both spins, and are converged to about 5%, except beside narrow peaks and in dips. Those at the Fermi level are averaged over about 0.1 eV, so beside a steep edge they take in its tail.", "The rest of the states lies in shells that aren't named, such as most elements' outer s, or in no orbital, as between the atoms. Most metals' empty p shells aren't projected on, so their neighbours' counts and shares take in part of that weight.", "These states are calculated without spin–orbit coupling, which would split W 5d."], "values": {"filled_shells": {"Nb 4d": {"electrons_per_atom": 4.2, "centre_eV": -1.78, "lower_mark_eV": -3.6, "upper_mark_eV": -0.6}, "V 3d": {"electrons_per_atom": 4.0, "centre_eV": -1.43, "lower_mark_eV": -3.2, "upper_mark_eV": -0.4}, "W 5d": {"electrons_per_atom": 4.9, "centre_eV": -1.86, "lower_mark_eV": -3.4, "upper_mark_eV": -0.7}}, "states_at_the_fermi_level_per_eV_per_atom": 0.26, "mean_states_per_eV_per_atom_in_ranges_from_the_fermi_level": {"−1.5 to 0 eV": 1.66, "−0.3 to 0 eV": 0.65, "0 to 0.3 eV": 0.33, "0 to 1.5 eV": 0.86}, "shares_at_the_fermi_level_percent": {"V 3d": 75, "Nb 4d": 4, "W 5d": 3, "the rest": 18}, "states_at_the_fermi_level_per_eV_per_atom_of_its_element": {"Nb 4d": 0.059, "V 3d": 0.29, "W 5d": 0.047}}, "structure": {"cell": {"a": 7.043}, "sites": [["Nb", "4a", 0, 0, 0], ["V", "16e", 0.625, 0.625, 0.625], ["W", "4c", 0.25, 0.25, 0.25]], "relaxed_in": "r²SCAN", "starting_structure": "a calculated one from the Open Quantum Materials Database"}, "ground_state": {"method": "r²SCAN", "program": "our DFT code", "energy_above_hull_meV_per_atom": 0, "magnetic_order": "none"}, "notes_on_the_results": {"notes": ["Within 1.5 eV of the Fermi level the density of states, per eV and atom and averaged over about 0.1 eV, is highest (2.16) at −0.75 eV. It stays above half of that from −2.03 to −0.23 eV, which reaches beyond those 1.5 eV. Within 1.5 eV of the Fermi level it is lowest (0.26) at the Fermi level."]}, "run_times": {"this_property": ["Our DFT code, r²SCAN single point with density of states (6 atoms, 9×9×9 k-mesh, 16×16×16 k-mesh for the density of states): 27 s on 4 vCPUs (AMD EPYC)."]}}